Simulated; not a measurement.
{"formula": "ScGaO3", "space_group": "P6_3/mmc", "property": "band gap", "method": {"name": "HSE06, without phonons or spin–orbit coupling, but for the values that name the coupling", "program": "dft"}, "caution": "The crystal's structure or ground state is in some doubt; see the notes after the results.", "structure": {"cell": {"a": 3.286, "c": 11.755}, "sites": [["Sc", "2a", 0, 0, 0], ["Ga", "2c", "1/3", "2/3", 0.25], ["O", "2b", 0, 0, 0.25], ["O", "4f", "1/3", "2/3", 0.0841]], "relaxed_in": "r²SCAN", "starting_structure": "a calculated one from the Alexandria database"}, "values": {"band_gap_eV": 4.71, "gap_type": "indirect", "valence_top_at": "K", "conduction_bottom_at": "Γ", "least_direct_gap_eV": 4.82, "least_direct_gap_at": "Γ", "band_gap_with_spin_orbit_eV": 4.71}, "ground_state": {"method": "r²SCAN", "program": "dft", "energy_above_hull_meV_per_atom": 14, "band_gap_eV": 3.55, "magnetic_order": "none"}, "notes_on_the_results": {"notes": ["Spin–orbit coupling doesn't change the gap in r²SCAN on this structure, and so is taken not to change HSE06's.", "The remaining notes are on the crystal's structure and ground state.", "The crystal lies 14 meV per atom above another structure of this formula, one from the Materials Project in space group P6_3cm."], "on_the_method": {"known_error": "In our tests on crystals other than halides to which it gave 4 to 6 eV, HSE06 missed 14 measured band gaps by 0.4 eV on average, nearly always too narrow, and 28 edges of absorption by as much, either way."}}, "run_times": {"this_property": ["HSE06 single point with band energies (10 atoms, 72 k-points, bands at 1 k-point): 9 s on 16 vCPUs (AMD EPYC).", "r²SCAN+SOC single point with band energies (10 atoms, 98 k-points, with a search for the band edges over many further k-points): 7 s on 16 vCPUs (AMD EPYC).", "Together these used 4.3 vCPU-minutes.", "Of these, the runs added for a study of the band edges with spin–orbit coupling (methods run: r²SCAN+SOC) used 1.9 vCPU-minutes.", "A calculation may also rest on runs that weren't added for it."]}}